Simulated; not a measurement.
{"formula": "SiC", "crystal": "4H-SiC", "space_group": "P6_3mc", "property": "how much a point defect lowers the lattice thermal conductivity", "of": {"defect": "La on C's site", "site": "2b (0.3333, 0.6667, 0.4381)", "charge": 3, "unpaired_electrons": 0, "guest's_distance_from_that_site_in_r²SCAN_Å": 0.9, "masses_amu": {"La": 138.9, "C": 12.0}, "1e20_per_cm3_as_percent_of_the_atoms": 0.1}, "series": ["Defects on C's site in 4H-SiC, at a charge of +3, as scatterers of heat", "La on C's site in 4H-SiC, at each charge, as a scatterer of heat", "La on C's site in different crystals, at a charge of +3, as a scatterer of heat"], "method": {"programs": "VASP 6.6.1 for the forces, phono3py 4.13 for three-phonon scattering and the Boltzmann equation, FourPhonon 1.3 for four-phonon scattering, and our own scripts for the sum over the three lowest branches, isotope scattering (by Tamura's formula), relaxations, force constants and T-matrix", "steps": ["The defect's spin and starting structure were taken from a separate search of ours in VASP, among several structures. By that search's energies in r²SCAN, set against HSE06's band edges, this is its stable charge for Fermi levels from 0.5 to 0.99 eV above the valence-band top, in a gap of 3.14 eV.", "It was relaxed in r²SCAN in supercells of 72 and 256 sites, and from r²SCAN's structure in HSE06 and in PBEsol in 72, each at that method's own lattice constants, in a uniform background charge. Since one k-point can distort a defect in the small supercell, r²SCAN relaxed it there with 3 symmetric ones, and the force that one alone then leaves was taken out of the other two methods' relaxations. Its distances and stretching constants are given for the large supercell in r²SCAN, and for the small one in the other two.", "In each of those, force constants were calculated for the guest and its first neighbours, and for any far-moved or spin-bearing atoms and their neighbours, by moves of ±0.02 Å, with symmetry used for equivalent atoms. In r²SCAN's small supercell that was done for the nearest 19 atoms, out to about the second neighbours, and every method takes the outer ones' part from there. HSE06 and PBEsol take the change from the small supercell to the large one from r²SCAN. Further out, to about 8 Å, the change in the force constants comes from the defect's strain and the pure crystal's third-order constants.", "Each phonon's rate of scattering is the T-matrix's, which holds to all orders for one defect in an endless crystal (after Mingo and others, 2010). It's averaged over the defect's orientations, multiplied by the concentration, and added to the phonon's other rates. A rate that is given for a frequency is a weighted mean over the phonons within about 12% of it, each scaled to it as the fourth power (or within about 20% and as the square, for the pure crystal's). So near a sharp resonance it can be far from the rate at that very frequency. Mass and bonds interfere, so their separate parts don't add up to the whole. A resonance here is a frequency at which one scattering channel's phase shift rises through an odd multiple of π/2, where that channel scatters as strongly as it can. It may be sharp or very broad, and is counted only if the shift goes on by at least 0.1π before it falls back. The shifts are found with the crystal's spectrum smoothed over about 0.2% of its highest frequency, so a resonance that needs a sharper feature of that spectrum, such as a flat band's edge, isn't counted. In 200 tests on coarser grids of frequencies and wavevectors, 96% gave the same result within 3%. In the others the lowest resonance moved by up to 60%, or was found on only one grid.", "The pure crystal was relaxed in each method, at 0 K and with no thermal expansion. HSE06's was relaxed in r²SCAN with the hybrid's change in the forces and stress added, as found in a supercell of 72 atoms.", "Its harmonic force constants come from moving each atom by ±0.02 Å, in r²SCAN in a supercell of 256 atoms. HSE06's and PBEsol's are those, plus the method's own difference from r²SCAN in 72 atoms. Each supercell has one k-point, away from Γ, and a cutoff of 420 eV. The dipoles' long-range part has VASP's Born charges in PBEsol, and the electronic permittivity in r²SCAN from our DFT code. It's multiplied by 1.02 in HSE06 and 0.92 in PBEsol, as fitted to their distant force constants.", "Its third- and fourth-order constants were fitted to the forces in small, randomly shaken supercells, in r²SCAN and in PBEsol. HSE06 has no fit of its own. It takes r²SCAN's, with the third order multiplied by 1.03, the ratio of the two methods' cubic forces in one shaken supercell.", "The conductivity is the lattice's alone, with three-phonon, four-phonon and natural isotope scattering, and is a mean over directions unless one is named. Relaxation times were summed over a mesh of 3,703 wavevectors, except in the three lowest branches, which our own script summed over 6,000 distinct ones that crowd towards Γ. There the three- and four-phonon rates are interpolated, with the three-phonon ones near Γ calculated on meshes two and four times as fine. For longer waves than were calculated, both are taken to fall as the square of the frequency. What the full solution of the Boltzmann equation adds to the relaxation times' result was taken from a mesh of 1,125 wavevectors, and the tunnelling between branches was added."], "known_error": "This method missed our pass mark against measurements at 300 K. For 11 impurities that give few free carriers, r²SCAN's added thermal resistivity is typically off by a factor of 1.6, either way, where the mark was 1.5. The worst three are off by 2.5 to 3, and the conductivity itself typically by 22%. Of 21 pairs of their samples that differ clearly, 15 are in the right order. A twelfth impurity gave no result. It's much worse for dopants that give free carriers. For five in Si, 3C-SiC and GaN, the measured added resistivity is typically four times r²SCAN's, and can be far more, probably because the carriers' own scattering is left out. So these values aren't those of a crystal with that many free carriers. The change in the force constants is cut off beyond the nearest atoms, in every method alike. Against r²SCAN's own forces for a frozen sound wave, on ten dopants, that put the bonds' part of the scattering off by about 10% in the middle of the acoustic band, and by a typical factor of 1.5 (2.7 at worst) at the lowest frequencies tested, either way. Against published calculations of 12 defects, r²SCAN's added resistivity is within 40% for nine. For three shallow dopants it's about two to four times smaller than theirs, which we haven't explained."}, "results": {"r²SCAN": {"mean_conductivity_at_300_K_without_free_carriers_W_per_m_K": {"pure": 412, "1e17 per cm³": 407, "1e18 per cm³": 372, "1e19 per cm³": 248, "1e20 per cm³": 92.8, "1e21 per cm³": 26.2}, "defects_per_cm3_that_lower_it_by": {"a tenth": 1e+18, "half": 1.8e+19}, "with_1e20_defects_per_cm3": {"fall_at_300_K_percent": 77, "added_thermal_resistivity_at_300_K_m_K_per_kW": 8.4, "conductivity_at_300_K_with_part_of_the_scattering_W_per_m_K": {"the change of mass alone": 137, "the change of the bonds alone": 142}, "other_conductivities_W_per_m_K": {"across c, at 300 K": {"pure": 438, "with_defects": 95.7}, "along c, at 300 K": {"pure": 361, "with_defects": 86.9}, "at 200 K": {"pure": 898, "with_defects": 132}, "at 400 K": {"pure": 260, "with_defects": 76.3}, "at 600 K": {"pure": 150, "with_defects": 59.2}, "with boundaries that limit free paths to 20 nm, at 300 K": {"pure": 32.1, "with_defects": 20.4}, "with boundaries that limit free paths to 100 nm, at 300 K": {"pure": 93.8, "with_defects": 36.3}, "with boundaries that limit free paths to 1000 nm, at 300 K": {"pure": 233, "with_defects": 50.8}}, "below_which_half_of_the_heat_is_carried_by_relaxation_times_at_300_K": {"frequency_THz": {"pure": 5.1}, "free_path_nm": {"pure": 700}}, "mean_scattering_rates_of_phonons_at_300_K_per_ns": {"2 THz": {"by_the_defects": 6.2, "by_their_mass_alone": 2.0, "by_their_bonds_alone": 0.8, "in_the_pure_crystal": 1.9}, "3 THz": {"by_the_defects": 600, "by_their_mass_alone": 18, "by_their_bonds_alone": 5.9, "in_the_pure_crystal": 6.6}, "4 THz": {"by_the_defects": 270, "by_their_mass_alone": 170, "by_their_bonds_alone": 49, "in_the_pure_crystal": 6.6}, "6 THz": {"by_the_defects": 120, "by_their_mass_alone": 230, "by_their_bonds_alone": 200, "in_the_pure_crystal": 22}, "8 THz": {"by_the_defects": 230, "by_their_mass_alone": 72, "by_their_bonds_alone": 230, "in_the_pure_crystal": 30}, "12 THz": {"by_the_defects": 200, "by_their_mass_alone": 77, "by_their_bonds_alone": 200, "in_the_pure_crystal": 100}}}, "lowest_resonance": {"frequency_THz": 2.8}, "the_guest's_neighbours": [{"to": "2 Si", "distance_Å": 2.48, "stretching_constant_eV_per_Å2": 13.8}, {"to": "2 C", "distance_Å": 2.58, "stretching_constant_eV_per_Å2": 4.1}, {"to": "2 C", "distance_Å": 2.61, "stretching_constant_eV_per_Å2": 3.7}, {"to": "1 Si", "distance_Å": 2.74, "stretching_constant_eV_per_Å2": 8.1}, {"to": "1 Si", "distance_Å": 2.82, "stretching_constant_eV_per_Å2": 6.8}], "C's_neighbours_in_the_pure_crystal": [{"to": "3 Si", "distance_Å": 1.88, "stretching_constant_eV_per_Å2": 10.3}, {"to": "1 Si", "distance_Å": 1.89, "stretching_constant_eV_per_Å2": 9.6}], "principal_stiffnesses_against_moving_that_atom_alone_eV_per_Å2": {"La": [8.9, 22.1, 30.7], "C in the pure crystal": [25.0, 25.5, 25.5]}}, "HSE06": {"mean_conductivity_at_300_K_without_free_carriers_W_per_m_K": {"pure": 454, "1e17 per cm³": 447, "1e18 per cm³": 407, "1e19 per cm³": 265, "1e20 per cm³": 96.7, "1e21 per cm³": 27.4}, "defects_per_cm3_that_lower_it_by": {"a tenth": 9.6e+17, "half": 1.6e+19}, "with_1e20_defects_per_cm3": {"fall_at_300_K_percent": 79, "added_thermal_resistivity_at_300_K_m_K_per_kW": 8.1, "conductivity_at_300_K_with_part_of_the_scattering_W_per_m_K": {"the change of mass alone": 143, "the change of the bonds alone": 149}, "other_conductivities_W_per_m_K": {"across c, at 300 K": {"pure": 482, "with_defects": 99.6}, "along c, at 300 K": {"pure": 396, "with_defects": 91.1}, "at 200 K": {"pure": 973, "with_defects": 136}, "at 400 K": {"pure": 287, "with_defects": 80.0}, "at 600 K": {"pure": 165, "with_defects": 62.3}, "with boundaries that limit free paths to 20 nm, at 300 K": {"pure": 33.0, "with_defects": 20.9}, "with boundaries that limit free paths to 100 nm, at 300 K": {"pure": 98.2, "with_defects": 37.2}, "with boundaries that limit free paths to 1000 nm, at 300 K": {"pure": 251, "with_defects": 52.1}}, "below_which_half_of_the_heat_is_carried_by_relaxation_times_at_300_K": {"frequency_THz": {"pure": 5.1}, "free_path_nm": {"pure": 820}}, "mean_scattering_rates_of_phonons_at_300_K_per_ns": {"2 THz": {"by_the_defects": 6.0, "by_their_mass_alone": 2.0, "by_their_bonds_alone": 0.76, "in_the_pure_crystal": 1.8}, "3 THz": {"by_the_defects": 710, "by_their_mass_alone": 18, "by_their_bonds_alone": 5.9, "in_the_pure_crystal": 6.0}, "4 THz": {"by_the_defects": 240, "by_their_mass_alone": 170, "by_their_bonds_alone": 58, "in_the_pure_crystal": 5.9}, "6 THz": {"by_the_defects": 120, "by_their_mass_alone": 220, "by_their_bonds_alone": 190, "in_the_pure_crystal": 20}, "8 THz": {"by_the_defects": 230, "by_their_mass_alone": 73, "by_their_bonds_alone": 240, "in_the_pure_crystal": 30}, "12 THz": {"by_the_defects": 210, "by_their_mass_alone": 77, "by_their_bonds_alone": 200, "in_the_pure_crystal": 91}}}, "lowest_resonance": {"frequency_THz": 2.9}, "the_guest's_neighbours": [{"to": "2 Si", "distance_Å": 2.45, "stretching_constant_eV_per_Å2": 15.5}, {"to": "2 C", "distance_Å": 2.56, "stretching_constant_eV_per_Å2": 4.4}, {"to": "2 C", "distance_Å": 2.59, "stretching_constant_eV_per_Å2": 3.9}, {"to": "1 Si", "distance_Å": 2.71, "stretching_constant_eV_per_Å2": 9.3}, {"to": "1 Si", "distance_Å": 2.81, "stretching_constant_eV_per_Å2": 7.6}], "C's_neighbours_in_the_pure_crystal": [{"to": "3 Si", "distance_Å": 1.88, "stretching_constant_eV_per_Å2": 10.8}, {"to": "1 Si", "distance_Å": 1.89, "stretching_constant_eV_per_Å2": 10.1}], "principal_stiffnesses_against_moving_that_atom_alone_eV_per_Å2": {"La": [9.4, 23.0, 31.8], "C in the pure crystal": [25.8, 26.3, 26.3]}}, "PBEsol": {"mean_conductivity_at_300_K_without_free_carriers_W_per_m_K": {"pure": 415, "1e17 per cm³": 408, "1e18 per cm³": 369, "1e19 per cm³": 238, "1e20 per cm³": 87.1, "1e21 per cm³": 24.8}, "defects_per_cm3_that_lower_it_by": {"a tenth": 8.7e+17, "half": 1.5e+19}, "with_1e20_defects_per_cm3": {"fall_at_300_K_percent": 79, "added_thermal_resistivity_at_300_K_m_K_per_kW": 9.1, "conductivity_at_300_K_with_part_of_the_scattering_W_per_m_K": {"the change of mass alone": 132, "the change of the bonds alone": 131}, "other_conductivities_W_per_m_K": {"across c, at 300 K": {"pure": 440, "with_defects": 90.2}, "along c, at 300 K": {"pure": 363, "with_defects": 81.0}, "at 200 K": {"pure": 888, "with_defects": 121}, "at 400 K": {"pure": 262, "with_defects": 72.0}, "at 600 K": {"pure": 151, "with_defects": 56.1}, "with boundaries that limit free paths to 20 nm, at 300 K": {"pure": 31.6, "with_defects": 19.9}, "with boundaries that limit free paths to 100 nm, at 300 K": {"pure": 92.0, "with_defects": 35.0}, "with boundaries that limit free paths to 1000 nm, at 300 K": {"pure": 230, "with_defects": 48.2}}, "below_which_half_of_the_heat_is_carried_by_relaxation_times_at_300_K": {"frequency_THz": {"pure": 4.9}, "free_path_nm": {"pure": 850}}, "mean_scattering_rates_of_phonons_at_300_K_per_ns": {"2 THz": {"by_the_defects": 12, "by_their_mass_alone": 2.4, "by_their_bonds_alone": 1.2, "in_the_pure_crystal": 2.2}, "3 THz": {"by_the_defects": 390, "by_their_mass_alone": 23, "by_their_bonds_alone": 9.4, "in_the_pure_crystal": 6.0}, "4 THz": {"by_the_defects": 290, "by_their_mass_alone": 250, "by_their_bonds_alone": 97, "in_the_pure_crystal": 5.8}, "6 THz": {"by_the_defects": 140, "by_their_mass_alone": 160, "by_their_bonds_alone": 160, "in_the_pure_crystal": 23}, "8 THz": {"by_the_defects": 220, "by_their_mass_alone": 67, "by_their_bonds_alone": 210, "in_the_pure_crystal": 35}, "12 THz": {"by_the_defects": 200, "by_their_mass_alone": 85, "by_their_bonds_alone": 200, "in_the_pure_crystal": 100}}}, "lowest_resonance": {"frequency_THz": 2.5}, "the_guest's_neighbours": [{"to": "2 Si", "distance_Å": 2.46, "stretching_constant_eV_per_Å2": 14.3}, {"to": "4 C", "distance_Å": 2.58, "stretching_constant_eV_per_Å2": 3.7}, {"to": "1 Si", "distance_Å": 2.71, "stretching_constant_eV_per_Å2": 8.4}, {"to": "1 Si", "distance_Å": 2.82, "stretching_constant_eV_per_Å2": 6.9}], "C's_neighbours_in_the_pure_crystal": [{"to": "3 Si", "distance_Å": 1.88, "stretching_constant_eV_per_Å2": 10.4}, {"to": "1 Si", "distance_Å": 1.9, "stretching_constant_eV_per_Å2": 9.7}], "principal_stiffnesses_against_moving_that_atom_alone_eV_per_Å2": {"La": [8.1, 20.7, 29.5], "C in the pure crystal": [23.9, 24.5, 24.5]}}}, "agreement": "At 300 K, 1e20 of these defects per cm³ lower the mean conductivity by 77% in r²SCAN, 79% in HSE06 and 79% in PBEsol. So the methods agree closely on the added resistivity, whose largest value is 1.11 times the smallest. Beside that of the C that it replaces, the guest's mean stiffness is 19% lower in r²SCAN, 18% lower in HSE06 and 20% lower in PBEsol. In every method the changes of mass and of the bonds scatter about equally. The lowest resonance is at 2.8 THz in r²SCAN, 2.9 THz in HSE06 and 2.5 THz in PBEsol.", "structure": {"host": {"cell_in_Å": {"r²SCAN": {"a": 3.076, "c": 10.071}, "HSE06": {"a": 3.069, "c": 10.048}, "PBEsol": {"a": 3.079, "c": 10.08}}, "sites_in_r²SCAN": [["Si", "2a", 0.0, 0.0, 0.0], ["Si", "2b", 0.3333, 0.6667, 0.25], ["C", "2a", 0.0, 0.0, 0.1874], ["C", "2b", 0.3333, 0.6667, 0.4381]], "starting_structure": "a calculated one from the Alexandria database"}, "the_guest's_place_in_r²SCAN_as_fractions_of_the_cell": [0.07, 0.536, 0.493], "nearby_atoms_in_r²SCAN_in_Å_from_the_guest_with_x_along_a_and_y_in_the_plane_of_a_and_b": [["La", 0.0, 0.0, 0.0], ["Si", 0.67, -2.36, 0.37], ["Si", -1.72, 1.75, 0.37], ["C", 0.57, -1.51, 2.02], ["C", -1.02, 1.24, 2.02], ["C", -2.53, 0.34, -0.53], ["C", -0.96, -2.37, -0.53], ["Si", 2.38, 1.36, -0.06], ["Si", 0.78, 0.45, -2.67], ["Si", -1.01, -0.59, 2.67], ["Si", -2.54, -1.47, 0.12], ["C", 2.07, 1.19, 1.84], ["C", -0.94, 3.1, -0.57], ["C", 2.22, -2.38, -0.57]]}, "notes": {"on all the methods": ["These values are for this defect alone, spread at random, with no clusters or precipitates. The higher concentrations may be far more than the crystal can dissolve.", "A charged defect comes with free carriers or with other defects that balance its charge, and their own scattering is left out, as is any heat that carriers conduct. For a shallow dopant, the free carriers can scatter more than the dopant does.", "The charge's pull on the ions is included only within the supercell. In 16 tests in r²SCAN, carrying it on to 11 Å by Coulomb's law typically raised the added resistivity by about 10% (from −4 to +21%), so it's probably a little low here, unless other charges screen that pull. The rates at the lowest frequencies typically rose by half, and at most nearly threefold, while some others fell. In 56 more tests it moved the lowest resonance by over 10% in about a tenth, and at most by a factor of two.", "In r²SCAN the guest has moved 0.9 Å off the site of the C that it replaces, so it isn't a plain substitution.", "Spin–orbit coupling is left out.", "In r²SCAN, the added resistivity at 1e20 per cm³ changes by 5.5% without the finest mesh of wavevectors, by relaxation times, and by 0.82% if the second neighbours' own force constants come from the strain alone.", "In the small supercell, one k-point leaves a force of up to 0.50 eV/Å in r²SCAN on the structure that was relaxed with several. So the defect feels its periodic images strongly there, and the other methods' differences from r²SCAN are less sure.", "The pure crystal's own force constants and scattering rates were calculated once beforehand, in 392 core-hours, which the runs below leave out.", "VASP prints its BRMIX warning once in a charged cell's first, rough run, since that starts from neutral atoms' density. That one is harmless."]}, "run_times": ["r²SCAN relaxation in VASP, 3 runs (72 to 256 atoms): 502 to 2,846 s each on 32 vCPUs (AMD EPYC, Intel Xeon).", "r²SCAN relaxation in VASP (72 atoms): 89 s on 16 vCPUs (AMD EPYC).", "r²SCAN force constants in VASP, 2 runs (72 atoms): 312 to 3,121 s each on 16 vCPUs (AMD EPYC, Intel Xeon).", "the change in the force constants, and the supercell's stability, 4 runs: 1 to 2 s each on 4 vCPUs (AMD EPYC, Intel Xeon).", "r²SCAN force constants in VASP, 7 runs (256 atoms): 1,439 to 2,871 s each on 32 vCPUs (AMD EPYC, Intel Xeon).", "the T-matrix, and the Boltzmann equation in phono3py, 3 runs: 233 to 419 s each on 16 vCPUs (AMD EPYC, Intel Xeon).", "the scattering's phase shifts, for any resonances, 3 runs: 64 to 97 s each on 16 vCPUs (AMD EPYC, Intel Xeon).", "HSE06 relaxation in VASP (72 atoms): 407 s on 16 vCPUs (Intel Xeon).", "HSE06 force constants in VASP, 2 runs (72 atoms): 1,053 to 3,486 s each on 16 vCPUs (AMD EPYC, Intel Xeon).", "PBEsol relaxation in VASP (72 atoms): 200 s on 16 vCPUs (AMD EPYC).", "PBEsol force constants in VASP (72 atoms): 1,012 s on 16 vCPUs (AMD EPYC)."]}